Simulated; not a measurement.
{"formula": "CdAlSbS", "space_group": "R3m", "property": "point defect", "of": {"defect": "Mg on Al's site"}, "method": {"name": "r²SCAN+rVV10 supercell at one k-point, searched from several starting structures in PBEsol, corrected for its size, and set against HSE06's band edges", "program": "VASP 6.6.1, with our DFT code for the band edges and the permittivity, and pydefect 0.10.1 for the correction", "known_error": "Twenty-four acceptors' levels were 0.26 eV from measured ones on average, and mostly too deep; formation energies were 0.5 eV off for Schottky and Frenkel pairs, nearly all in halides, and a like calculation of neutral oxygen vacancies was 0.8 eV off."}, "notes": ["Charges from +1 to −1 were calculated, in a supercell of 48 atoms whose images lie 11.2 Å apart. There, at one mean-value k-point, away from Γ, VASP relaxed eight defect structures with PBEsol, and then, with r²SCAN+rVV10, the best at each charge that the defect held. A relaxation stops, often at its first step in the second functional, once it is predicted to gain under 4 meV more in the first or 8 meV in the second, and that gain is counted. One that runs out of steps may have up to 50 meV left. The size correction (after Kumagai and Oba) uses a static permittivity of 10.4 to 10.7 by axis.", "The remaining notes are on the crystal's structure and ground state.", "Without spin–orbit coupling, a narrow gap in r²SCAN+rVV10 of a compound of Sb, Te, Hg or Tl can be too wide as well as too narrow.", "With spin–orbit coupling a gap in r²SCAN+rVV10 is usually too narrow, so it needn't be nearer the real one than the gap without."], "caution": "Some of these results are doubtful; see the notes after them.", "values": {"host_band_gap_eV": 1.05, "stable_charges": [0, -1], "transition_levels": [{"charges": "0/-1", "above_valence_band_eV": 0.06, "below_conduction_band_eV": 0.99, "kind": "probably a shallow acceptor"}], "formation_energy_with_fermi_level_at_valence_band_top_eV": {"0": 2.3, "-1": 2.35}, "formation_energy_with_fermi_level_in_mid_gap_eV": 1.83, "growth_for_these_energies": {"favours_the_defect": "most", "chemical_potentials_from_elements_at_0_K_eV": {"Mg": -1.7, "Al": -0.31}, "in_equilibrium_with": ["the phases into which the crystal would decompose, in its place", "elemental Cd", "solid Al₂S₃ from the Materials Project", "solid AlSb from the Materials Project", "solid CdSb from the Materials Project", "solid MgAl₂S₄ from the Materials Project"]}, "unpaired_electrons": {"0": 1, "-1": 0}}, "structure": {"cell": {"a": 4.267, "c": 20.548}, "sites": [["Cd", "3a", 0, 0, 0], ["Al", "3a", 0, 0, 0.4883], ["Sb", "3a", 0, 0, 0.8657], ["S", "3a", 0, 0, 0.3769]], "relaxed_in": "r²SCAN+rVV10", "starting_structure": "a calculated one, made by putting other elements into a structure from the Materials Project or the Crystallography Open Database and relaxing it with the learned potential PET-OMat"}, "ground_state": {"method": "r²SCAN+rVV10", "program": "our DFT code", "energy_above_hull_meV_per_atom": 36, "magnetic_order": "none"}, "notes_on_the_results": {"notes": ["Aligned by the mean electrostatic potential, HSE06's valence-band top lies 0.22 eV below r²SCAN+rVV10's, and its conduction-band bottom 0.21 eV above r²SCAN+rVV10's, whose gap is 0.62 eV with the supercell's settings. These values leave out spin–orbit coupling, which narrows the ground state's gap by 0.20 eV. Unless it is said below, a deep level stays put while those edges move, so its depth changes by that edge's shift.", "At a charge of 0 the hole has a wide orbital made of the band's own states, so that hole's energy is counted from the valence-band top, and moves with it from r²SCAN to HSE06.", "At a charge of −1, it has 1 S at 2.38 Å and 3 Sb at 2.71 Å, where Al had 1 S at 2.29 Å and 3 Sb at 2.62 Å. At a charge of 0, with one unpaired electron, it has 1 S at 2.36 Å and 3 Sb at 2.71 to 2.79 Å, where Al had 1 S at 2.29 Å and 3 Sb at 2.62 Å.", "These energies put the crystal 36 meV per atom above its competing phases of other formulas, so it is taken as level with them, which narrows the chemical potentials' range or fixes them.", "The level (0/−1) is probably shallow, since nearly all of its depth is the correction for the cell's size. Only the nearest neighbours are listed, so longer bonds may be left out."]}, "run_times": {"this_property": ["Our DFT code, r²SCAN single point, 2 runs (4 atoms): 5 s (108 k-points) and 8 s (392 k-points) on 4 vCPUs.", "Our DFT code, r²SCAN single point with band energies, 4 runs (4 atoms, 242 k-points): from 4 s (bands at 12 k-points) to 12 s (bands at 150 k-points) on 4 vCPUs, summing to 28 s.", "Our DFT code, HSE06 single point with band energies (4 atoms, 196 k-points, bands at 1 k-point): 20 s on 16 vCPUs (AMD EPYC 9R45).", "Our DFT code, r²SCAN single point with band energies (4 atoms, 196 k-points, bands at 4 k-points): 3 s on 4 vCPUs (Intel Xeon 6975P-C).", "Our DFT code, r²SCAN DFPT Γ-point phonons, permittivity and Born charges with their ground state (4 atoms, 392 k-points, further k-points of its own for the field's response): 3.9 min on 4 vCPUs (Intel Xeon Platinum 8259CL).", "pydefect, finite-size charge corrections, 7 runs: 3 to 4 s each on 4 vCPUs (AMD EPYC), summing to 23 s.", "Its runs, timed or not, include those on the perfect crystal, and any on an element, but not those behind its hull of competing phases."]}}